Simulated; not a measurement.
{"formula": "MgCd2Te3", "space_group": "Cc", "property": "point defect", "of": {"defect": "Li on Mg's site"}, "method": {"name": "HSE06 supercell at one k-point, with the atoms held where r²SCAN+rVV10 left them after a search in PBEsol, and corrected for its size", "program": "VASP 6.6.1, with our DFT code for the band gap and the permittivities, and pydefect 0.10.1 for the correction", "known_error": "Only two deep acceptors' levels were checked, which were 0.06 and 0.13 eV deeper than measured."}, "notes": ["Charges from +1 to −1 were calculated, in a supercell of 48 atoms whose images lie 12.1 Å apart. There, at one mean-value k-point, away from Γ, VASP relaxed ten defect structures with PBEsol, and then, with r²SCAN+rVV10, the best at each charge that the defect held. A relaxation stops, often at its first step in the second functional, once it is predicted to gain under 4 meV more in the first or 8 meV in the second, and that gain is counted. One that runs out of steps may have up to 50 meV left. The size correction (after Kumagai and Oba) uses a static permittivity of 9.1 to 9.2 by axis.", "This Li has no valence electron left to give once the defect's charge is −1, so at +1 the further holes are on the host's atoms. Only the nearest neighbours are listed, so longer bonds may be left out.", "The remaining notes are on the crystal's structure and ground state.", "The gap in r²SCAN+rVV10 is typically 20 to 30% too narrow, by our tests.", "With spin–orbit coupling a gap in r²SCAN+rVV10 is usually too narrow, so it needn't be nearer the real one than the gap without."], "caution": "Some of these results are doubtful; see the notes after them.", "structure": {"cell": {"a": 7.946, "b": 13.766, "c": 7.953, "beta": 109.47}, "sites": [["Mg", "4a", 0, 0.0829, 0], ["Cd", "4a", 0.0007, 0.2493, 0.5018], ["Cd", "4a", 0.0013, 0.4166, 0.0012], ["Te", "4a", 0.3715, 0.0836, 0.1244], ["Te", "4a", 0.3776, 0.2522, 0.6251], ["Te", "4a", 0.3784, 0.4189, 0.1291]], "relaxed_in": "r²SCAN+rVV10", "starting_structure": "a calculated one from the Alexandria database"}, "values": {"host_band_gap_eV": 2.15, "stable_charges": [1, -1], "further_charges_may_be_stable": true, "transition_levels": [{"charges": "+1/-1", "above_valence_band_eV": 0.18, "below_conduction_band_eV": 1.97}]}, "ground_state": {"method": "r²SCAN+rVV10", "program": "our DFT code", "energy_above_hull_meV_per_atom": 2, "magnetic_order": "none"}, "notes_on_the_results": {"notes": ["VASP then ran HSE06 on three of the defect's structures and on the perfect cell, with the atoms held. Those are the states that were stable in r²SCAN or might become so, and the hybrid hasn't tested any other charge. The valence-band top is the perfect cell's highest level, moved by r²SCAN's step from its k-point to the true top, and the gap of 2.1 eV is HSE06's by our DFT code. These values leave out spin–orbit coupling, which narrows the ground state's gap by 0.26 eV.", "As the Fermi level rises through the gap, the defect's charge goes from +1 to −1. (+1/−1) lies 0.18 eV above the valence-band top and 1.97 eV below the conduction-band bottom. It takes more than one electron at once, but there the charge 0 lies 0.08 eV higher by a hydrogen-like estimate, so near that a negative U isn't shown.", "Counting from the valence-band top, the study from r²SCAN+rVV10's energies, in the same gap, has (+1/0) at 0.03 eV; (0/−1) shallow, about 0.095 eV from the valence-band top by a hydrogen-like model.", "At a charge of −1, it has 4 Te at 2.71 Å, where Mg had 4 Te at 2.78 Å. At a charge of +1, it has 4 Te at 2.60 to 2.81 Å, where Mg had 4 Te at 2.78 Å, and lies 0.6 Å off the site, and 2 Te atoms have moved 0.8 to 0.9 Å off their sites, and two Te have formed a bond of 2.86 Å.", "In HSE06 some of the charge is in a band at a charge of 0, so that state is left out.", "These further numbers aren't settled. A state at a charge of 0 isn't counted, since some of the charge is in a band. If it is counted, then by HSE06's own states, at +1, 0 and −1, (+1/0) lies 0.11 eV above the valence-band top, and (0/−1) lies 0.24 eV above the valence-band top. The energy of so spread a hole depends on the cell. At its one k-point, the perfect crystal's highest filled level lies 0.07 eV below the valence-band top, and the hole gains up to 0.08 eV by exchange with itself.", "A charge of 0 came out stable in r²SCAN, and here its energy is only an estimate, so the level that skips it may be false."]}, "run_times": {"this_property": ["Our DFT code, r²SCAN single point, 2 runs (12 atoms): 16 s (3×3×3 k-mesh) and 43 s (96 k-points) on 4 vCPUs (Intel Xeon 6975P-C).", "Our DFT code, r²SCAN single point with band energies, 3 runs (12 atoms): from 18 s (3×3×3 k-mesh, bands at 5 k-points) to 40 s (3×3×3 k-mesh, bands at 80 k-points) on 4 vCPUs, summing to 88 s.", "Our DFT code, HSE06 single point (12 atoms, 3×3×3 k-mesh): 2.4 min on 16 vCPUs (AMD EPYC).", "Our DFT code, r²SCAN DFPT Γ-point phonons, permittivity and Born charges with their ground state (12 atoms, 36 k-points, 180-point k-mesh for the density and further k-points of its own for the field's response): 11 s on one H100 GPU.", "pydefect, finite-size charge corrections, 11 runs: 2 to 3 s each on 4 vCPUs (AMD EPYC), summing to 27 s.", "Its runs, timed or not, include those on the perfect crystal, and the semilocal search for the defect's structures."]}}